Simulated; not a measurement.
{"step": "CH3C(CH2)N* → CH3C(CH)N* + H*", "face": "Co(0001)", "about": "Part of a network of reactions for the thermal atomic layer deposition of Co on itself. The slab was cut from the crystal at rev-vdW-DF2's lattice (a = 2.478, c = 4.003 Å), and is 6.0 Å thick, with its lowest 50% of atoms held. It's a magnet in rev-vdW-DF2, with up to 1.7 μB on an atom, and the learned potentials that proposed its structures take no spin. In rev-vdW-DF2's tests of this slab with Cl, CO and an adatom, a finer k-mesh than the energies' moved an energy of adsorption by up to 0.02 eV (1.2%), a wider cell (where the site was the same) by 0.01 eV (0.7%), and more held layers by 0.02 eV (0.9%), where the percentages are of those energies' mean size. r²SCAN+rVV10 makes the clean slab a stronger magnet than rev-vdW-DF2 does (1.80 μB an atom against 1.67), and can stand apart on it: counted from CH₄ and H₂, it puts a C atom 0.67 eV higher, against at most 0.13 on the pure metals without spin.", "method": "Plane-wave PAW DFT in our DFT code. rev-vdW-DF2 made the structures and vibrations, from starts that learned potentials proposed, and r²SCAN+rVV10, optB88-vdW and RPBE are single points on those structures. optB88-vdW is close kin to rev-vdW-DF2, so their agreement shows little, and RPBE has no dispersion, so it binds large fragments too weakly. A star marks what is adsorbed. Each fragment is alone in its cell on a clean face, where a film that grows is crowded and rough. Energies are electronic, with no zero-point energy unless they say so. The slab is Co64, with its lowest 32 atoms held, in a cell of 0.85 nm² by 22.5 Å, with a dipole correction. Its k-mesh is 2×2 shifted for structures and 3×3 shifted for energies, which are extrapolated from a Gaussian smearing of 0.2 eV. Each energy had a search for lower electronic states. rev-vdW-DF2's also tested for a magnet, and the other methods have spin only where it found one. Wavenumbers are with the slab held still, so by the reduced mass the stretch of a bond to one of its atoms is too low, by up to about half where that atom is much the lighter. Reactants and products are each at their lowest found, and apart, from runs that aren't among those timed here. Atoms count as bonded within 1.22 times the sum of their covalent radii plus 0.1 Å, and hollows of different stacking aren't told apart.", "search": "The learned potential PET-MAD began 18 scans and 40 guesses with the bonds half made, and refined the lowest, which it also tried at 24 other places. Another learned potential climbed from 32 copies of the lowest tops. DFT tried 2 of the lowest paths, and a lower one may exist. Moves between sites and conformers are taken to be faster than the step. One calculator jumped between all these structures, which is the likely cause of any warning on its trajectory's energy.", "known_errors": ["Against 15 barriers of small molecules on Ru, Rh, Ir and NiAl, derived from measurements (three are those of functionals that match molecular beams, one of them RPBE), the mean absolute error was 0.41 eV (46% of the mean size) in rev-vdW-DF2, 0.50 (55%) in r²SCAN+rVV10, 0.35 (39%) in optB88-vdW and 0.16 (18%) in RPBE. On average rev-vdW-DF2 put the 7 from the gas 0.56 eV (77%) too low, the 5 splittings on the surface 0.29 eV (31%) too low and the 3 recombinations 0.28 eV (22%) too high. In rev-vdW-DF2, 29 differences between them of over 0.2 eV (0.87 on average) were 58% off, and 86% had the right sign. So rev-vdW-DF2 missed our pass mark (0.2 eV and 25%, with differences under 50% off and 85% right in sign). RPBE met it. Trends between faces are barely tested. No measured case had a halogen, a precursor or a large ligand, or was on Mo or a silicide.", "A random 162 steps were searched again on PET-MAD alone, about three times as hard and from another seed. In rev-vdW-DF2 its top was over 0.1 eV lower (about 14% of a typical barrier) in 24, and that much higher in 11. Only 10 of the lower ones were converged saddles that lead to the products, and those were at most 0.5 eV lower.", "As a test of the program alone, VASP made r²SCAN+rVV10 single points on the same structures for 1099 steps of smaller fragments without spin. Its barriers differed from our DFT code's by a mean 0.004 eV (0.6% of their mean size), and by at most 0.03."], "outcome": "The top is a saddle that was converged on DFT's forces, with a negative curvature along its mode. DFT relaxations from its two sides gave the structures before and after it. Those could stop at 0.05 eV/Å, so either may be a shelf and no true minimum.", "top_above_the_reactants_eV": {"rev-vdW-DF2": 0.48, "r²SCAN+rVV10": 0.71, "optB88-vdW": 0.53, "RPBE": 0.58, "range": "0.23 eV, 40% of their mean size (0.23 eV without RPBE)"}, "reaction_energy_eV": {"rev-vdW-DF2": -0.01, "r²SCAN+rVV10": 0.15, "optB88-vdW": 0.02, "RPBE": 0.08, "range": "0.16 eV, of values near zero (0.16 eV without RPBE)", "signs": "too near zero to tell"}, "rates": {"about": "By transition-state theory, at kT/h over the highest in free energy of the top and the two sides, with no tunnelling, diffusion or count of equivalent paths. Where two fragments meet, a constant is per site, and is to be multiplied by both coverages. The adsorbate's atoms vibrate harmonically on a rigid slab, with imaginary modes and those under 50 cm⁻¹ raised to that, which understates the entropy of what is loosely bound.", "°C": [200, 300, 400], "forward": {"rev-vdW-DF2_zero_point_change_to_the_top_eV": -0.14, "rev-vdW-DF2_prefactor_over_the_top_at_300_°C_per_s": "1.2e+13", "log10_rate_constant_per_s": {"rev-vdW-DF2": [9.4, 10.1, 10.6], "r²SCAN+rVV10": [7.0, 8.1, 8.9], "optB88-vdW": [8.9, 9.7, 10.3], "RPBE": [8.3, 9.2, 9.9], "range": [2.4, 2.0, 1.7], "range_without_RPBE": [2.4, 2.0, 1.7]}}, "backward": {"rev-vdW-DF2_zero_point_change_to_the_top_eV": -0.03, "rev-vdW-DF2_prefactor_over_the_top_at_300_°C_per_s": "1.3e+13", "log10_rate_constant_per_s": {"rev-vdW-DF2": [8.1, 9.0, 9.7], "r²SCAN+rVV10": [7.3, 8.4, 9.1], "optB88-vdW": [7.9, 8.9, 9.6], "RPBE": [8.0, 8.9, 9.6], "range": [0.8, 0.6, 0.6], "range_without_RPBE": [0.8, 0.6, 0.6]}}}, "in_rev-vdW-DF2": {"apart": {"CH3C(CH2)N*": "C to 2 Co; C to 1 Co; N to 3 Co", "CH3C(CH)N*": "C to 3 Co; C to 1 Co; N to 3 Co", "H*": "H to 3 Co"}, "along_the_path": {"before": {"eV_against_the_top_on_the_structures_mesh": -0.46, "parting_C1–H2_Å": 1.14, "bonded": "C to 2 Co; C to 1 Co; N to 3 Co"}, "top": {"eV_against_the_top_on_the_structures_mesh": 0.0, "parting_C1–H2_Å": 1.67, "bonded": "C to 3 Co; H to 1 Co; C to 1 Co; N to 3 Co"}, "after": {"eV_against_the_top_on_the_structures_mesh": -0.5, "parting_C1–H2_Å": 2.79, "bonded": "C to 3 Co; H to 3 Co; C to 1 Co; N to 3 Co"}}, "at_the_top": {"bonds_to_the_slab_Å": {"C1–Co(s)": [1.92, 2.08, 2.29], "H2–Co(s)": [1.52], "C4–Co(s)": [2.04], "N9–Co(s)": [1.86, 1.88, 1.98]}, "own_bonds_Å": {"C1–H3": 1.11, "C1–C4": 1.45, "C4–C5": 1.5, "C5–H6": 1.1, "C5–H7": 1.1, "C5–H8": 1.1, "C4–N9": 1.37}, "bader_charge_e": -0.98, "bader_charges_e": {"C1": -0.34, "H2": -0.07, "H3": 0.04, "C4": 0.37, "C5": 0.03, "H6": 0.03, "H7": 0.03, "H8": 0.02, "N9": -1.09}, "work_function_eV": {"clean": 5.21, "with_it": 4.41}, "d_band_centre_of_the_bonded_atoms_when_clean_eV": -1.39, "moment_of_the_cell_μB": {"clean": 106.89, "with_it": 104.51}, "largest_move_of_a_slab_atom_Å": 0.11, "wavenumbers_cm-1": "818i 114 142 166 222 284 313 365 391 514 562 618 806 873 963 1001 1076 1222 1303 1350 1418 1426 1800 2900 2935 2999 3032", "structure_Å": "C1 0.00 0.00 1.55; H2 1.45 -0.83 1.54; H3 -0.67 -0.60 2.19; C4 0.21 1.36 2.01; C5 -0.45 1.94 3.22; H6 0.21 1.84 4.09; H7 -0.65 3.02 3.07; H8 -1.40 1.43 3.44; N9 1.06 2.11 1.24; Co(s) -1.53 -0.75 0.02; Co(s) -0.36 1.40 0.05; Co(s) 0.98 -0.78 0.09; Co(s) 2.28 1.39 0.02; Co(s) 0.95 3.60 0.10"}}, "run_times": ["a search for a fragment's poses with the learned potential PET-MAD (73 atoms): 380 s on 16 vCPUs (AMD EPYC).", "a search for a step's saddles with the learned potential PET-MAD (73 atoms): 726 s on 16 vCPUs (AMD EPYC).", "rev-vdW-DF2 search for a saddle and its ends in our DFT code, with the learned potential PET-MAD choosing the steps, 2 runs (73 atoms): 843 to 2,146 s each on 16 vCPUs (AMD EPYC, Intel Xeon).", "rev-vdW-DF2 relaxation of a slab in our DFT code (64 atoms): 82 s on 16 vCPUs (Intel Xeon).", "rev-vdW-DF2 single point on a slab in our DFT code, with a search for lower electronic states, 3 runs (64 to 73 atoms): 138 to 294 s each on 16 vCPUs (AMD EPYC, Intel Xeon).", "r²SCAN+rVV10 single point on a slab in our DFT code, with a search for lower electronic states, 2 runs (64 to 73 atoms): 241 to 383 s each on 16 vCPUs (AMD EPYC).", "optB88-vdW single point on a slab in our DFT code, with a search for lower electronic states, 2 runs (64 to 73 atoms): 164 to 277 s each on 16 vCPUs (AMD EPYC, Intel Xeon).", "RPBE single point on a slab in our DFT code, with a search for lower electronic states, 2 runs (64 to 73 atoms): 124 to 138 s each on 16 vCPUs (AMD EPYC).", "searches for saddles and their ends with a learned potential, and not DFT (73 atoms): 15 s on one shared H100.", "rev-vdW-DF2 force constants of an adsorbate by finite differences in our DFT code, 2 runs (73 atoms): 466 to 846 s each on 16 vCPUs (AMD EPYC)."]}